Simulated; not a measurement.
{"formula": "Sr3Cu3(PO4)4", "space_group": "C2/c", "property": "band gap", "method": {"name": "HSE06, without phonons or spin–orbit coupling", "program": "dft", "known_error": "In our tests on nine magnetic oxides of copper, HSE06's gap was always wider than the measured one, by 1.4 eV on average."}, "notes": ["Whether the gap is direct is judged in the zone of the magnetic cell, which is twice as large as the crystal's primitive cell and folds its bands.", "Excitations within a partly filled d shell can absorb light far below this gap.", "The remaining notes are on the crystal's structure and ground state.", "r²SCAN can choose the wrong magnetic order, or give one to a crystal that really has none."], "values": {"band_gap_eV": 3.57, "gap_type": "direct", "least_direct_gap_eV": 3.57, "sizes_of_the_largest_moments_within_atomic_spheres_μB": {"Cu": 0.78}}, "structure": {"cell": {"a": 18.144, "b": 4.923, "c": 17.304, "beta": 117.23}, "sites": [["Sr", "4e", 0, 0.215, 0.25], ["Sr", "8f", 0.1518, 0.1922, 0.138], ["Cu", "4c", 0.25, 0.25, 0], ["Cu", "8f", 0.1014, 0.2393, 0.4701], ["P", "8f", 0.018, 0.2991, 0.6009], ["P", "8f", 0.2198, 0.2436, 0.3808], ["O", "8f", 0.0067, 0.3903, 0.1133], ["O", "8f", 0.0485, 0.1504, 0.6872], ["O", "8f", 0.063, 0.1889, 0.9702], ["O", "8f", 0.0913, 0.2877, 0.5768], ["O", "8f", 0.1351, 0.2897, 0.3783], ["O", "8f", 0.2146, 0.0726, 0.5443], ["O", "8f", 0.2189, 0.3232, 0.296], ["O", "8f", 0.2486, 0.0542, 0.9043]], "relaxed_in": "r²SCAN", "starting_structure": "a calculated one from the Materials Project"}, "ground_state": {"method": "r²SCAN", "program": "dft", "energy_above_hull_meV_per_atom": 6, "band_gap_eV": 1.09, "magnetic_order": "antiferromagnetic"}, "run_times": {"this_property": ["HSE06 single point with band energies (104 atoms, 4 k-points, bands at 1 k-point, spin-polarised): 2.6 min on 32 vCPUs (AMD EPYC)."]}}